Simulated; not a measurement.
{"subject": "A step of wet etching: the Si–O bond of Si(OH)–O at a bridgehead of the cage Si(OSiH₂O)₃SiH, attacked in water by OH⁻, with 3 further water molecules", "context": "The cluster is a free molecule that stands for one site of SiO₂, with no lattice to hold it. The etchant is met in TMAH, KOH and ammonia baths. Clusters and etchants are crossed systematically, so this needn't be a workable etch, and one step's rate isn't a film's etch rate.", "cluster_smiles": "O[Si:1]12O[SiH2]O[SiH](O[SiH2]O1)O[SiH2][O:2]2", "etchant_smiles": "[OH-:3]", "numbered_atoms": "1 is the centre, 2 leaves it, and 3 or an atom like it attacks. Protons on N, O, S and halogens are free to move, so the names are of the starting forms.", "total_charge": -1, "method": {"search": "A learned potential (OrbMol-v2), with a correction for the solvent that we fitted to DFT, searched at random for the complexes, intermediates and saddles, with protons passing directly or by way of the other molecules. It kept only paths on which the named etchant breaks the named bond, though a water may bind the centre too, and which leave the cluster's other bonds whole. So an attack by another of the molecules, on another bond or on a capping group may be faster. Most of that search ran on a quicker network that we taught to copy the potential, which then refined the lowest. All structures are closed shells, so no path by way of radicals, or of the solid's own electrons and holes, was searched.", "structures_and_vibrations": "B3LYP-D4 in PySCF, in a C-PCM continuum of water with SMD's radii (but at least 2 Å for metals), then converged the lowest candidates, followed each saddle downhill to both its ends by relaxations in short steps, and gave the vibrations, by differences of its forces. Its basis is def2-SVP on H to F, and def2-TZVP on heavier atoms without the main groups' f functions, with diffuse functions on N, chalcogens and halogens. Every structure, vibration and energy here is from DFT or beyond. ", "energies": "Final energies are single points by PySCF, in the def2-TZVPD basis with density fitting, in SMD's continuum of water at 25 °C, with SMD18's radii for Br and I and at least 2 Å for each metal. Elements past Kr have def2's scalar-relativistic core potentials, and there is no other relativity, no spin–orbit coupling and no counterpoise correction. The second continuum is C-PCM, with 1.2 times the van der Waals radii (1.32 Å for H, and at least 2.4 Å for metals) and no surface tensions. The values in a vacuum are on the same structures. There most ions with two or more negative charges don't bind their last electrons, which only the basis holds in. CCSD(T) is a composite estimate of its basis limit in a vacuum, with ωB97M-V's solvation energy added: Hartree–Fock in quadruple zeta, MP2's correlation extrapolated from triple and quadruple zeta (both by PySCF), and Psi4's DLPNO-CCSD(T) less its local MP2 in triple zeta, with its normal cut-offs, but for a tight one on pairs and looser ones on triples. The bases are jun-cc-pV(n+d)Z for H, B to F and Al to Cl, cc-pwCVnZ for the d block, and aug-cc-pwCVnZ less its highest diffuse shell for the heavier p block, with core potentials from Cu on. The d block's outer cores and the heavier p block's d shells are correlated, and other cores are frozen. On 14 small reactions of ours, the local approximation was 0.014 eV (0.6% of their mean size) from canonical CCSD(T) on average, and at most 0.04 eV (3%), and bound every complex a little too weakly. ωB97M-V was repeated in def2-QZVPPD, as a check of the basis. Psi4 repeated ωB97M-V as a second code, with PCMSolver's IEF-PCM on the same spheres, in the median of five tilings. It began from PySCF's orbitals in a small basis, and took from PySCF SMD's surface tensions and any core potentials' integrals.", "charges_and_bond_orders": "Charges, Wiberg's bond orders (both in intrinsic atomic orbitals) and frontier levels are ωB97M-V's in SMD. Atoms are numbered by their lines in that point's own structure, and angles are in degrees.", "free_energies": "A free energy adds to each method's energy the zero-point and thermal terms of a rigid rotor and harmonic oscillator, with Grimme's free-rotor entropy for soft modes, at 1 mol/L. Each state is the lowest arrangement that was found for it, with no symmetry number or entropy of conformers, so values are for one bond. Changes of conformer and of hydrogen bonds, the moves of protons away from an intermediate's centre or within the reactants' and products' complexes, and a metal's uptake of water are all taken to be fast.", "barriers_and_rates": "The barrier is the largest rise in free energy along the path, from the separate reactants, their complex, or any intermediate that is reached before that rise's top. B3LYP-D4, with estimated thermal terms, judges which minima off the path are so reached. But where such a minimum seemed deep enough to raise the barrier, and its way in lay within about 30 kJ/mol of that top, ωB97M-V at 25 °C settles it for all methods. Every method's barrier is along the path that is lowest by ωB97M-V, which needn't be its own lowest. Rates are Eyring's, with no tunnelling or recrossing. The continuum is that of pure water at 25 °C at every temperature, which is a rough stand-in for a hot or concentrated bath, and its own entropy is counted in the energy. Bringing molecules together costs a gas's entropy here, so a barrier from the separate reactants probably grows too fast with temperature, by roughly 15 kJ/mol in 100 K, and these rates give no reliable activation energy."}, "known_errors": "These calculations missed their check against measurements, in every method. On 31 measured rates of molecules in water, ωB97M-V's barriers are 13 kJ/mol (17%) off on average, which is over a hundredfold in rate. It orders 49 of 53 clearly different pairs of molecules' rates rightly, but its differences are about as far off as the measured ones are large. Against 19 etch rates of Si, Ge and their compounds, each taken as one site's barrier, it's 27 kJ/mol (30%) off, and orders only 16 of 21 clear pairs rightly, so it doesn't predict selectivities. Its 22 activation energies are 30 kJ/mol (51%) too low on average. No molecule tested an oxidation, fluoride's attack on Si, or any bond of Si or Ge but Si–O, and nothing tested HfO₂, ZrO₂, a low-k film or any III–V compound but AlN. For Si–O bonds, ωB97M-V's barriers are 13 kJ/mol (19%) too high on average for four methylsiloxanes with H₃O⁺ and OH⁻, but 30 (30%) too low against six etch rates of silica. Water's own path also runs in such a bath, so a barrier above water's doesn't mean that this etchant slows the step. In our own tests, three new searches in place of the one, with an earlier and less thorough way of following them up, moved 102 barriers by 4 kJ/mol (6%) on average, 13 of them by over 10, and by at most 26. Converging and vibrating the structures again in a triple-zeta basis on every atom moved 21 smaller cases' barriers by 1.2 kJ/mol (1.4%) on average, and by at most 4. The forces leave out the grid's response. Adding it, on a finer grid, moved 34 structures' free energies by 0.3 kJ/mol on average (0.4% of a typical barrier), and by at most 3.", "separate_reactants": {"about": "The zero of every level is the cluster alone at 1 mol/L, and the etchant together with its waters at 1 mol/L, each in the continuum.", "cluster": {"centre": "Si2", "centre's_charge": 1.95, "centre's_neighbours": [{"atoms": "Si2–O12", "group": "O(Si), which leaves", "length_ang": 1.628, "bond_order": 0.71, "charge": -1.02, "hydrogen_bonds_accepted": 0}, {"atoms": "Si2–O1", "group": "OH", "length_ang": 1.62, "bond_order": 0.79, "charge": -0.9, "hydrogen_bonds_accepted": 0, "angle_from_the_leaving_atom": 111}, {"atoms": "Si2–O3", "group": "O(Si)", "length_ang": 1.624, "bond_order": 0.72, "charge": -1.01, "hydrogen_bonds_accepted": 0, "angle_from_the_leaving_atom": 109}, {"atoms": "Si2–O9", "group": "O(Si)", "length_ang": 1.628, "bond_order": 0.71, "charge": -1.02, "hydrogen_bonds_accepted": 0, "angle_from_the_leaving_atom": 108}], "highest_filled_eV": -10.723, "lowest_empty_eV": 0.723, "imaginary_modes_counted_as_real_per_cm": ["5i"]}, "etchant_with_its_waters": {"molecules": "OH⁻ + 3 H₂O", "highest_filled_eV": -9.85}}, "mechanism": "associative: the centre takes a new group, and the bond breaks afterwards", "lowest_path_found": [{"point": "the reactants' complex", "molecules": "Si₅H₇O₇⁻ + 4 H₂O", "free_energy_at_25_C_kJ_per_mol": {"ωB97M-V": -17.7, "PBE0-D3(BJ)": -15.7, "r²SCAN-D4": -19.5, "LC-ωPBE-D3(BJ)": -11.8, "ωB97M-V in C-PCM": -18.5}, "energy_without_thermal_terms_by_ωB97M-V_kJ_per_mol": -97.8, "centre": "Si2", "centre's_charge": 1.86, "centre's_neighbours": [{"atoms": "Si2–O12", "group": "O(Si), which leaves", "length_ang": 1.668, "bond_order": 0.64, "charge": -1.01, "hydrogen_bonds_accepted": 1}, {"atoms": "Si2–O1", "group": "O", "length_ang": 1.567, "bond_order": 1.04, "charge": -1.07, "hydrogen_bonds_accepted": 2, "angle_from_the_leaving_atom": 114}, {"atoms": "Si2–O3", "group": "O(Si)", "length_ang": 1.653, "bond_order": 0.67, "charge": -1.02, "hydrogen_bonds_accepted": 0, "angle_from_the_leaving_atom": 104}, {"atoms": "Si2–O9", "group": "O(Si)", "length_ang": 1.655, "bond_order": 0.66, "charge": -1.02, "hydrogen_bonds_accepted": 0, "angle_from_the_leaving_atom": 104}]}, {"point": "saddle 1", "what": "Between the two ends of its descents, Si2–O13 forms, H17 moves from O15 to O1 and H29 moves from O13 to O15.", "unstable_mode_per_cm": "379i", "that_mode_mostly_changes": ["O15–H29", "O13–H29"], "free_energy_at_25_C_kJ_per_mol": {"ωB97M-V": 45.6, "PBE0-D3(BJ)": 49.1, "r²SCAN-D4": 38.5, "LC-ωPBE-D3(BJ)": 51.4, "ωB97M-V in C-PCM": 39.1}, "energy_without_thermal_terms_by_ωB97M-V_kJ_per_mol": -30.0, "centre": "Si2", "centre's_charge": 1.87, "centre's_neighbours": [{"atoms": "Si2–O12", "group": "O(Si), which leaves", "length_ang": 1.701, "bond_order": 0.6, "charge": -1.02, "hydrogen_bonds_accepted": 0}, {"atoms": "Si2–O1", "group": "OH", "length_ang": 1.628, "bond_order": 0.82, "charge": -0.93, "hydrogen_bonds_accepted": 0, "angle_from_the_leaving_atom": 96}, {"atoms": "Si2–O3", "group": "O(Si)", "length_ang": 1.658, "bond_order": 0.67, "charge": -1.02, "hydrogen_bonds_accepted": 0, "angle_from_the_leaving_atom": 97}, {"atoms": "Si2–O9", "group": "O(Si)", "length_ang": 1.654, "bond_order": 0.67, "charge": -1.01, "hydrogen_bonds_accepted": 0, "angle_from_the_leaving_atom": 98}, {"atoms": "Si2–O13", "group": "OH₂", "length_ang": 2.212, "bond_order": 0.26, "charge": -0.76, "hydrogen_bonds_accepted": 1, "angle_from_the_leaving_atom": 179}], "other_changing_bonds": [{"atoms": "O13–H29", "length_ang": 1.124, "bond_order": 0.52}, {"atoms": "O15–H17", "length_ang": 1.634, "bond_order": 0.15}, {"atoms": "O15–H29", "length_ang": 1.315, "bond_order": 0.34}]}, {"point": "intermediate 1", "what": "an adduct", "molecules": "Si₅H₉O₈⁻ + 3 H₂O", "free_energy_at_25_C_kJ_per_mol": {"ωB97M-V": 0.6, "PBE0-D3(BJ)": 9.9, "r²SCAN-D4": 3.0, "LC-ωPBE-D3(BJ)": 7.7, "ωB97M-V in C-PCM": -1.1}, "energy_without_thermal_terms_by_ωB97M-V_kJ_per_mol": -89.3, "centre": "Si2", "centre's_charge": 1.85, "centre's_neighbours": [{"atoms": "Si2–O12", "group": "O(Si), which leaves", "length_ang": 1.684, "bond_order": 0.65, "charge": -1.01, "hydrogen_bonds_accepted": 0}, {"atoms": "Si2–O1", "group": "OH", "length_ang": 1.691, "bond_order": 0.69, "charge": -0.88, "hydrogen_bonds_accepted": 1, "angle_from_the_leaving_atom": 121}, {"atoms": "Si2–O3", "group": "O(Si)", "length_ang": 1.7, "bond_order": 0.6, "charge": -1.0, "hydrogen_bonds_accepted": 1, "angle_from_the_leaving_atom": 116}, {"atoms": "Si2–O9", "group": "O(Si)", "length_ang": 1.785, "bond_order": 0.53, "charge": -1.03, "hydrogen_bonds_accepted": 0, "angle_from_the_leaving_atom": 91}, {"atoms": "Si2–O13", "group": "OH", "length_ang": 1.757, "bond_order": 0.56, "charge": -0.89, "hydrogen_bonds_accepted": 1, "angle_from_the_leaving_atom": 92}]}, {"point": "saddle 2", "what": "Between the two ends of its descents, Si2–O12 breaks.", "unstable_mode_per_cm": "187i", "that_mode_mostly_changes": ["Si2–O12"], "free_energy_at_25_C_kJ_per_mol": {"ωB97M-V": 16.8, "PBE0-D3(BJ)": 27.2, "r²SCAN-D4": 18.4, "LC-ωPBE-D3(BJ)": 26.5, "ωB97M-V in C-PCM": 13.8}, "energy_without_thermal_terms_by_ωB97M-V_kJ_per_mol": -65.4, "centre": "Si2", "centre's_charge": 1.89, "centre's_neighbours": [{"atoms": "Si2–O12", "group": "O(Si), which leaves", "length_ang": 2.328, "bond_order": 0.21, "charge": -1.04, "hydrogen_bonds_accepted": 1}, {"atoms": "Si2–O1", "group": "OH", "length_ang": 1.687, "bond_order": 0.65, "charge": -0.9, "hydrogen_bonds_accepted": 1, "angle_from_the_leaving_atom": 172}, {"atoms": "Si2–O3", "group": "O(Si)", "length_ang": 1.644, "bond_order": 0.68, "charge": -1.01, "hydrogen_bonds_accepted": 0, "angle_from_the_leaving_atom": 85}, {"atoms": "Si2–O9", "group": "O(Si)", "length_ang": 1.637, "bond_order": 0.7, "charge": -1.01, "hydrogen_bonds_accepted": 0, "angle_from_the_leaving_atom": 81}, {"atoms": "Si2–O13", "group": "OH", "length_ang": 1.645, "bond_order": 0.76, "charge": -0.91, "hydrogen_bonds_accepted": 0, "angle_from_the_leaving_atom": 78}]}, {"point": "the products' complex", "molecules": "Si₅H₉O₈⁻ + 3 H₂O", "free_energy_at_25_C_kJ_per_mol": {"ωB97M-V": -23.5, "PBE0-D3(BJ)": -27.4, "r²SCAN-D4": -34.5, "LC-ωPBE-D3(BJ)": -17.1, "ωB97M-V in C-PCM": -28.7}, "energy_without_thermal_terms_by_ωB97M-V_kJ_per_mol": -100.2, "centre": "Si2", "centre's_charge": 1.92, "centre's_neighbours": [{"atoms": "Si2–O12", "group": "O(Si), which leaves", "length_ang": 3.514, "bond_order": 0, "charge": -1.04, "hydrogen_bonds_accepted": 2}, {"atoms": "Si2–O1", "group": "OH", "length_ang": 1.621, "bond_order": 0.79, "charge": -0.95, "hydrogen_bonds_accepted": 1}, {"atoms": "Si2–O3", "group": "O(Si)", "length_ang": 1.635, "bond_order": 0.7, "charge": -1.01, "hydrogen_bonds_accepted": 0}, {"atoms": "Si2–O9", "group": "O(Si)", "length_ang": 1.635, "bond_order": 0.69, "charge": -1.02, "hydrogen_bonds_accepted": 0}, {"atoms": "Si2–O13", "group": "OH", "length_ang": 1.625, "bond_order": 0.79, "charge": -0.94, "hydrogen_bonds_accepted": 0}], "imaginary_modes_counted_as_real_per_cm": ["5i"]}], "barrier": {"at_25_C_kJ_per_mol": {"ωB97M-V": 63.3, "PBE0-D3(BJ)": 64.8, "r²SCAN-D4": 58.0, "LC-ωPBE-D3(BJ)": 63.2, "ωB97M-V in C-PCM": 57.5}, "range_over_the_methods_kJ_per_mol": 7.3, "that_range_as_percent_of_ωB97M-V's_barrier": 12, "by_ωB97M-V_it_runs": "from the reactants' complex to saddle 1", "its_parts_by_ωB97M-V_kJ_per_mol": {"energy_in_a_vacuum": 57.6, "the_continuum": 10.3, "zero_point_energy": -8.8, "thermal_enthalpy": -4.2, "minus_T_times_entropy": 8.4}, "the_same_rise_by_the_structures'_B3LYP-D4_kJ_per_mol": 76.2, "the_same_rise_in_repeats_kJ_per_mol": {"ωB97M-V/def2-QZVPPD": 65.4, "ωB97M-V by Psi4": 63.1}}, "rates": [{"celsius": 25, "barrier_by_ωB97M-V_kJ_per_mol": 63.3, "log10_of_the_rate_per_second_with_1_mol_per_L_of_etchant": {"ωB97M-V": 1.7, "PBE0-D3(BJ)": 1.4, "r²SCAN-D4": 2.6, "LC-ωPBE-D3(BJ)": 1.7, "ωB97M-V in C-PCM": 2.7}, "log10_of_the_dilute_rate_constant_from_the_separate_reactants_by_ωB97M-V_L_per_mol_s": 4.8}, {"celsius": 80, "barrier_by_ωB97M-V_kJ_per_mol": 64.4, "log10_of_the_rate_per_second_with_1_mol_per_L_of_etchant": {"ωB97M-V": 3.3, "PBE0-D3(BJ)": 3.1, "r²SCAN-D4": 4.1, "LC-ωPBE-D3(BJ)": 3.4, "ωB97M-V in C-PCM": 4.2}}], "net_reaction": {"about": "That bond's reaction with the neutral reagent, between separate molecules in the continuum with no explicit water, each at 1 mol/L but for water, which is pure. Against eight measured equilibria, ωB97M-V's net reactions are 28 kJ/mol (109%) too favourable for the four in which HF replaces a borate's OH, and 6 (47%) off on average for the rest.", "smiles": "O + O[Si]12O[SiH2]O[SiH](O[SiH2]O1)O[SiH2]O2 >> O[SiH2]O[SiH]1O[SiH2]O[Si](O)(O)O[SiH2]O1", "free_energy_at_25_C_kJ_per_mol": {"ωB97M-V": 17.4, "PBE0-D3(BJ)": 15.2, "r²SCAN-D4": 13.5, "LC-ωPBE-D3(BJ)": 19.3, "CCSD(T)": 20.2, "ωB97M-V in C-PCM": 17.1}, "energy_without_thermal_terms_by_ωB97M-V_kJ_per_mol": -15.3}, "other_saddles_or_held_points": {"about": "These are the structures' own B3LYP-D4 energies, with no thermal terms, above the reactants' complex. None is on the paths above.", "list": [{"between": ["intermediate 1", "an adduct"], "is_a_saddle": true, "energy_kJ_per_mol": 88.6, "changing_bonds_ang": ["O–H 1.29", "O–H 1.05", "O–H 1.48", "O–H 1.15"]}, {"between": ["the reactants' complex", "an adduct"], "is_a_saddle": true, "energy_kJ_per_mol": 91.4, "changing_bonds_ang": ["Si–O 2.24"]}]}, "starts_in_the_search": 9332, "series": ["SiOH with three bridges to a siloxane cage, in which what changes is the cage", "Si(OH)–O at a bridgehead of the cage Si(OSiH₂O)₃SiH with each etchant"], "structures_ang": {"the separate cluster": ["O 3.121 0.729 -0.788", "Si 1.586 0.390 -0.397", "O 1.394 -1.207 -0.616", "Si 0.344 -2.466 -0.473", "O -1.126 -1.880 -0.032", "Si -1.972 -0.577 0.472", "O -1.978 0.540 -0.719", "Si -1.043 1.428 -1.739", "O 0.536 1.197 -1.345", "O -1.230 0.056 1.782", "Si 0.129 0.795 2.339", "O 1.268 0.768 1.154", "H 3.446 1.640 -0.723", "H 0.219 -3.132 -1.781", "H 0.834 -3.377 0.578", "H -3.339 -0.963 0.806", "H -1.264 0.962 -3.120", "H -1.373 2.854 -1.568", "H -0.185 2.198 2.667", "H 0.635 0.046 3.503"], "the reactants' complex": ["O -0.954 -1.297 1.460", "Si -0.155 -0.066 0.912", "O 0.287 1.027 2.072", "Si 1.509 2.015 2.525", "O 1.994 2.913 1.230", "Si 1.892 2.968 -0.400", "O 2.501 1.587 -1.022", "Si 2.184 -0.030 -1.124", "O 1.251 -0.477 0.142", "O 0.320 3.097 -0.828", "Si -1.165 2.419 -0.619", "O -0.992 0.836 -0.213", "O -0.009 -3.689 0.817", "O -3.204 -2.102 0.342", "O -0.076 -3.186 -1.948", "O -2.086 -1.193 -2.011", "H -0.332 -2.783 1.104", "H 2.662 1.221 2.995", "H 1.009 2.932 3.565", "H 2.642 4.115 -0.905", "H 1.480 -0.280 -2.397", "H 3.464 -0.757 -1.046", "H -1.863 3.146 0.460", "H -1.894 2.483 -1.897", "H 0.894 -3.755 1.161", "H -2.382 -1.767 0.815", "H -3.931 -1.554 0.673", "H -0.016 -3.392 -0.988", "H -0.753 -2.475 -2.000", "H -1.666 -0.405 -1.622", "H -2.611 -1.551 -1.254"], "saddle 1": ["O -1.123 -1.718 -1.096", "Si -0.431 -0.826 0.077", "O 0.951 -1.317 0.851", "Si 1.377 -1.565 2.412", "O 0.992 -0.248 3.322", "Si -0.078 0.970 3.528", "O 0.134 2.072 2.341", "Si 0.094 2.149 0.690", "O -0.657 0.812 0.129", "O -1.595 0.370 3.445", "Si -2.501 -0.516 2.378", "O -1.532 -1.247 1.303", "O 1.031 -0.307 -1.499", "O -0.201 0.468 -4.890", "O 0.254 -1.686 -3.331", "O 0.509 2.106 -2.651", "H -0.668 -1.805 -1.988", "H 0.683 -2.743 2.970", "H 2.842 -1.729 2.456", "H 0.137 1.604 4.827", "H -0.695 3.331 0.304", "H 1.491 2.228 0.223", "H -3.219 -1.545 3.155", "H -3.450 0.411 1.721", "H 1.927 -0.497 -1.186", "H -0.027 -0.384 -4.406", "H 0.022 1.148 -4.221", "H 0.815 -2.446 -3.540", "H 0.817 -0.958 -2.391", "H 1.336 2.599 -2.750", "H 0.764 1.271 -2.182"], "intermediate 1": ["O -1.552 -1.393 -1.163", "Si -0.820 -0.552 0.109", "O 0.788 -0.003 0.046", "Si 1.898 0.468 1.144", "O 1.363 1.835 1.900", "Si 0.145 2.918 1.746", "O -0.110 3.220 0.162", "Si -0.750 2.377 -1.122", "O -1.377 0.977 -0.624", "O -1.213 2.299 2.408", "Si -2.336 1.105 2.211", "O -1.664 -0.212 1.526", "O -0.236 -2.074 0.765", "O 1.788 -0.465 -2.642", "O 1.785 -3.416 -0.339", "O 0.301 -2.883 -2.657", "H -2.012 -0.792 -1.769", "H 3.146 0.777 0.420", "H 2.119 -0.552 2.189", "H 0.507 4.152 2.442", "H 0.341 2.215 -2.109", "H -1.827 3.217 -1.693", "H -3.458 1.644 1.415", "H -2.798 0.721 3.560", "H -0.942 -2.710 0.947", "H 1.514 -0.207 -1.742", "H 1.315 -1.315 -2.782", "H 2.560 -2.834 -0.358", "H 1.072 -2.883 0.115", "H -0.425 -2.424 -2.177", "H 0.876 -3.210 -1.929"], "saddle 2": ["O 1.504 -0.540 -2.340", "Si 0.375 0.087 -1.254", "O 0.762 1.683 -1.186", "Si 1.926 2.724 -0.713", "O 1.972 2.766 0.932", "Si 1.048 2.239 2.180", "O 1.229 0.623 2.321", "Si 0.879 -0.843 1.664", "O 0.894 -0.783 0.031", "O -0.510 2.615 1.907", "Si -1.707 2.053 0.877", "O -1.315 0.640 0.249", "O -0.987 -0.262 -2.109", "O -2.654 -1.599 0.460", "O -0.929 -3.600 -0.284", "O 1.136 -3.362 -2.180", "H 1.404 -0.254 -3.259", "H 3.255 2.291 -1.192", "H 1.573 4.063 -1.223", "H 1.515 2.883 3.409", "H 1.978 -1.751 2.054", "H -0.401 -1.331 2.203", "H -1.889 3.130 -0.135", "H -2.936 1.982 1.713", "H -1.767 0.042 -1.615", "H -2.868 -1.750 1.392", "H -2.156 -0.722 0.444", "H -1.547 -2.867 -0.032", "H -1.505 -4.344 -0.510", "H 1.320 -2.404 -2.275", "H 0.402 -3.409 -1.528"], "the products' complex": ["O -0.332 0.241 -1.619", "Si 1.224 0.149 -1.175", "O 1.885 1.633 -0.998", "Si 1.775 3.096 -0.275", "O 1.351 2.914 1.299", "Si 0.333 2.205 2.362", "O 0.766 0.642 2.552", "Si 1.140 -0.798 1.863", "O 1.344 -0.637 0.254", "O -1.187 2.306 1.811", "Si -2.466 1.431 1.185", "O -1.996 0.245 0.229", "O 2.119 -0.608 -2.301", "O -2.307 -2.357 0.297", "O -1.298 -2.326 -2.291", "O 1.264 -3.130 -2.741", "H -1.048 0.293 -0.844", "H 3.102 3.735 -0.318", "H 0.748 3.906 -0.962", "H 0.460 2.890 3.650", "H 2.410 -1.268 2.452", "H 0.045 -1.751 2.130", "H -3.290 2.461 0.493", "H -3.231 0.923 2.359", "H 1.874 -1.553 -2.497", "H -2.203 -1.356 0.350", "H -1.682 -2.708 0.949", "H -1.659 -2.488 -1.386", "H -1.017 -1.386 -2.237", "H 0.303 -2.976 -2.546", "H 1.573 -3.730 -2.046"]}, "run_times": ["search by a learned potential (OrbMol-v2) plus a model of solvation (31 atoms): 859 s on 32 vCPUs (AMD EPYC).", "convergence of saddles, with the descents to their ends, by B3LYP-D4 in C-PCM water, in PySCF, 4 runs (31 atoms): 883 to 1,535 s each on 16 vCPUs (AMD EPYC).", "relaxation of the lowest candidates by B3LYP-D4 in C-PCM water, in PySCF, 4 runs (23 to 31 atoms): 489 to 949 s each on 16 vCPUs (AMD EPYC, Intel Xeon).", "vibrations by B3LYP-D4 in C-PCM water, in PySCF, 6 runs (23 to 31 atoms): 431 to 1,466 s each on 32 vCPUs (AMD EPYC, Intel Xeon).", "def2-TZVPD single points in PySCF, in four functionals in SMD water, and in ωB97M-V also in C-PCM and a vacuum, 8 runs (23 to 31 atoms): 454 to 1,512 s each on 8 vCPUs (AMD EPYC, Intel Xeon).", "search by a learned potential (OrbMol-v2) plus a model of solvation, 3 runs (11 to 23 atoms): 231 to 402 s each on 16 vCPUs (AMD EPYC).", "relaxation of the lowest candidates by B3LYP-D4 in C-PCM water, in PySCF (20 atoms): 63 s on 8 vCPUs (Intel Xeon).", "vibrations by B3LYP-D4 in C-PCM water, in PySCF (20 atoms): 506 s on 16 vCPUs (AMD EPYC).", "relaxation of the lowest candidates by B3LYP-D4 in C-PCM water, in PySCF, 2 runs (3 to 11 atoms): 17 to 108 s each on 4 vCPUs (AMD EPYC).", "vibrations by B3LYP-D4 in C-PCM water, in PySCF, 2 runs (3 to 11 atoms): 7 to 101 s each on 4 vCPUs (AMD EPYC).", "search by a learned potential (OrbMol-v2) plus a model of solvation (3 atoms): 10 s on 4 vCPUs (AMD EPYC).", "ωB97M-V/def2-QZVPPD single point in SMD water, in PySCF, 5 runs (31 atoms): 253 to 367 s each on 32 vCPUs (AMD EPYC, Intel Xeon).", "def2-TZVPD single points in PySCF, in four functionals in SMD water, and in ωB97M-V also in C-PCM and a vacuum, 3 runs (3 to 20 atoms): 18 to 708 s each on 4 vCPUs (AMD EPYC, Intel Xeon).", "ωB97M-V/def2-QZVPPD single point in SMD water, in PySCF (20 atoms): 171 s on 16 vCPUs (AMD EPYC).", "ωB97M-V/def2-QZVPPD single point in SMD water, in PySCF (11 atoms): 61 s on 4 vCPUs (AMD EPYC)."]}